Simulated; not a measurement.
{"formula": "BiSBr", "space_group": "Pnma", "property": "an insulator's quasiparticle gap, as photoemission measures it", "method": {"name": "a repeat of G₀W₀, starting from the crystal as relaxed in r²SCAN+rVV10", "program": "VASP 6.6.1", "settings": {"start": "r²SCAN"}, "as_run": ["G₀W₀ was repeated only on a coarser k-mesh and with the smaller bases, with no estimate of the repeat's own error. The corrections for finer meshes and for the largest basis are our DFT code's in both results, and are unchecked."], "by_quantity": ["band gap, least direct gap: G₀W₀ from r²SCAN"], "the_first_calculation_in_general": "One step of many-body perturbation theory corrects a starting functional's band edges for screened exchange and correlation. Excitons, phonons and spin–orbit coupling, which usually lower absorption edges, are left out. Started from r²SCAN it averaged 0.1 eV above 24 simple solids' measured gaps, and started from HSE06 0.3, scattering by 0.2. From r²SCAN, shallow filled d levels left gaps too narrow, by 1.4 eV in CuCl and 0.5 in ZnO, probably partly because our basis is incomplete. Our DFT code calculates the quasiparticle levels. Our own scripts extrapolate them in plane waves and k-points, interpolate the corrections onto the crystal's denser bands, and for heavy atoms may estimate spin–orbit coupling from its effect in r²SCAN."}, "caution": "Some of these results are doubtful; see the notes after them.", "structure": {"cell": {"a": 8.23, "b": 4.06, "c": 9.821}, "sites": [["Bi", "4c", 0.1366, 0.25, 0.132], ["S", "4c", 0.3344, 0.25, 0.4483], ["Br", "4c", 0.0106, 0.25, 0.6742]], "relaxed_in": "r²SCAN+rVV10", "starting_structure": "a calculated one from the Materials Project"}, "values": {"band_gap_by_G₀W₀_from_r²SCAN_in_eV": 2.93, "least_direct_gap_by_G₀W₀_from_r²SCAN_in_eV": 3.07, "excess_of_the_least_direct_gap_over_the_band_gap_by_G₀W₀_from_r²SCAN_in_eV": 0.14}, "notes_on_the_results": {"notes": ["VASP repeated G₀W₀ from r²SCAN on the ground state's structure, with its own PAW files, on 2 k-points. A band edge lies off that mesh, so the two codes are taken to differ there as they do on it. VASP also repeated the runs that extrapolate the basis, up to a cutoff of 165 eV in the screening, on a coarse mesh. The corrections for finer meshes and higher cutoffs are our DFT code's.", "Band gap by G₀W₀: 2.93 eV with VASP's runs in place of those of our DFT code, against 2.88 from our DFT code alone. The least direct gap is 3.07 eV, against 3.02.", "G₀W₀ was repeated only on a coarser k-mesh and with the smaller bases, with no estimate of the repeat's own error. The corrections for finer meshes and for the largest basis are our DFT code's in both results, and are unchecked."]}, "run_times": {"this_calculation": ["VASP, G₀W₀@r²SCAN quasiparticle energies with their ground state, 2 runs (12 atoms, 2 k-points): 8.5 min (848 bands, 100 eV screening cutoff) and 9.9 min (912 bands, 105 eV screening cutoff) on 16 vCPUs (AMD EPYC).", "VASP, G₀W₀@r²SCAN quasiparticle energies with their ground state (12 atoms, 2 k-points, 1,680 bands, 165 eV screening cutoff): 7.5 min on 60 vCPUs (Intel Xeon).", "Together these used 12 vCPU-hours."]}}